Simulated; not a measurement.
{"formula": "BaNiTeO6", "space_group": "P312", "property": "shifts of the vibrations at Γ with pressure", "method": {"name": "harmonic modes at Γ, from force constants by perturbation theory in r²SCAN+U, in cells with 2% less and more volume, with the shape and atoms relaxed", "program": "The DFT code, with our own scripts for the modes and their slopes", "known_error": "In our tests on 14 insulators without moments, half of 62 measured slopes, all under 10 cm⁻¹ per GPa, were met within 0.4, and nine in ten within 1.1."}, "notes": ["A Grüneisen parameter is −d ln ν/d ln V, and a slope is that times the frequency over the bulk modulus, both at zero pressure and 0 K.", "In our tests, two codes' Grüneisen parameters differed by up to 0.15 for lines above 170 cm⁻¹, and mostly by up to 0.4 for those from 90 to 150, and none under 90 was compared. For a line near 90 cm⁻¹ that pressure softens fast, they were −5.9 and −4.4.", "Polar modes are taken at their transverse frequencies.", "The values leave out spin–orbit coupling.", "The remaining notes are on the crystal's structure and ground state.", "In a compound of low-spin Fe, Co or Ni without moments, the gap in r²SCAN+U can be too wide as well as too narrow."], "values": {"highest_mode_slope_cm-1_per_GPa": 4.7, "highest_mode_gruneisen_parameter": 0.7, "least_gruneisen_parameter_of_modes_from_50_cm-1": -0.1, "modes": [{"frequency_cm-1": 93, "symmetry": "E", "allowed_in": "Raman and infrared", "gruneisen_parameter": 2.8, "slope_cm-1_per_GPa": 2.5, "kinetic_energy_and_motion": "Ba 67%"}, {"frequency_cm-1": 127, "symmetry": "A2", "allowed_in": "infrared", "gruneisen_parameter": 1.9, "slope_cm-1_per_GPa": 2.3, "kinetic_energy_and_motion": "Ba 59%, O 27%"}, {"frequency_cm-1": 219, "symmetry": "A2", "allowed_in": "infrared", "gruneisen_parameter": 0.28, "slope_cm-1_per_GPa": 0.6, "kinetic_energy_and_motion": "Te 49%, O 25%, Ni 20%"}, {"frequency_cm-1": 224, "symmetry": "E", "allowed_in": "Raman and infrared", "gruneisen_parameter": -0.1, "slope_cm-1_per_GPa": -0.2, "kinetic_energy_and_motion": "O 98%"}, {"frequency_cm-1": 287, "symmetry": "A2", "allowed_in": "infrared", "gruneisen_parameter": 0.79, "slope_cm-1_per_GPa": 2.2, "kinetic_energy_and_motion": "O 69%, Ni 25%"}, {"frequency_cm-1": 317, "symmetry": "A1", "allowed_in": "Raman", "gruneisen_parameter": 0.27, "slope_cm-1_per_GPa": 0.8, "kinetic_energy_and_motion": "O 100%"}, {"frequency_cm-1": 325, "symmetry": "E", "allowed_in": "Raman and infrared", "gruneisen_parameter": 0.18, "slope_cm-1_per_GPa": 0.6, "kinetic_energy_and_motion": "O 70%, Te 27%"}, {"frequency_cm-1": 373, "symmetry": "E", "allowed_in": "Raman and infrared", "gruneisen_parameter": 0.63, "slope_cm-1_per_GPa": 2.3, "kinetic_energy_and_motion": "O 42%, Ni 41%, Te 17%"}, {"frequency_cm-1": 516, "symmetry": "E", "allowed_in": "Raman and infrared", "gruneisen_parameter": 1.26, "slope_cm-1_per_GPa": 6.3, "kinetic_energy_and_motion": "O 68%, Ni 31%; stretches Ni–O"}, {"frequency_cm-1": 532, "symmetry": "E", "allowed_in": "Raman and infrared", "gruneisen_parameter": 1.03, "slope_cm-1_per_GPa": 5.3, "kinetic_energy_and_motion": "O 97%; stretches Ni–O"}, {"frequency_cm-1": 587, "symmetry": "A2", "allowed_in": "infrared", "gruneisen_parameter": 0.98, "slope_cm-1_per_GPa": 5.6, "kinetic_energy_and_motion": "O 87%; stretches Ni–O"}, {"frequency_cm-1": 588, "symmetry": "E", "allowed_in": "Raman and infrared", "gruneisen_parameter": 0.81, "slope_cm-1_per_GPa": 4.7, "kinetic_energy_and_motion": "O 96%; stretches Te–O"}, {"frequency_cm-1": 604, "symmetry": "A1", "allowed_in": "Raman", "gruneisen_parameter": 0.91, "slope_cm-1_per_GPa": 5.4, "kinetic_energy_and_motion": "O 100%; stretches Ni–O"}, {"frequency_cm-1": 643, "symmetry": "A2", "allowed_in": "infrared", "gruneisen_parameter": 0.81, "slope_cm-1_per_GPa": 5.1, "kinetic_energy_and_motion": "O 68%, Ni 21%; stretches Te–O and Ni–O"}, {"frequency_cm-1": 693, "symmetry": "E", "allowed_in": "Raman and infrared", "gruneisen_parameter": 0.75, "slope_cm-1_per_GPa": 5.1, "kinetic_energy_and_motion": "O 94%; stretches Te–O"}, {"frequency_cm-1": 696, "symmetry": "A1", "allowed_in": "Raman", "gruneisen_parameter": 0.7, "slope_cm-1_per_GPa": 4.7, "kinetic_energy_and_motion": "O 100%; stretches Te–O"}], "bulk_modulus_GPa": 103, "percent_change_of_axes_for_1_percent_of_volume": {"a": 0.24, "c": 0.53}}, "structure": {"cell": {"a": 5.041, "c": 5.86}, "sites": [["Ba", "1a", 0, 0, 0], ["Ni", "1d", "1/3", "2/3", 0.5], ["Te", "1f", "2/3", "1/3", 0.5], ["O", "6l", 0.0077, 0.3851, 0.6831]], "relaxed_in": "r²SCAN+U (U = 2.4 eV on Ni)", "starting_structure": "a calculated one from the Alexandria database"}, "ground_state": {"method": "r²SCAN+U", "program": "dft", "energy_above_hull_meV_per_atom": 14, "magnetic_order": "none"}, "notes_on_the_results": {"notes": ["A separate calculation of its harmonic spectrum, by frozen waves, found no imaginary mode at its own wavevectors."]}, "run_times": {"this_property": ["r²SCAN+U relaxation in a fixed cell, 5 runs (9 atoms, 448 k-points): from 9 s (2 steps) to 14 s (4 steps) on 16 vCPUs (AMD EPYC), summing to 62 s.", "r²SCAN+U DFPT Γ-point phonons with their ground state, 3 runs (9 atoms, 150 k-points): 18 to 28 s each on 16 vCPUs (Intel Xeon), summing to 66 s.", "Together these used 34 vCPU-minutes."]}}